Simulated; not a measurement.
{"material": "amorphous As₂₇Ge₂₁Si₁₈Se₃₄", "family": "selector and phase-change alloys", "design": {"base": "Se", "second": "As", "second_percent": 27, "third": "Si", "third_percent": 18, "fourth": "Ge", "fourth_percent": 21}, "nominal_atomic_percent": {"As": 27.0, "Ge": 21.0, "Se": 34.0, "Si": 18.0}, "method": "One cell of this glass, which learned potentials quenched from the melt and DFT then relaxed. One cell's values scatter about the glass's. The melts were cooled under a load, which was chosen to bring six trial glasses near their measured densities. So fast a quench leaves more disorder than a real glass has, and the composition may really crystallise or unmix. VASP then calculated the cells in r²SCAN+rVV10 at one k-point, without spin. A cell counts as relaxed if no force is over 0.15 eV/Å. A learned potential proposes how the ions follow a strain or a field, and directions in which it slides are pinned. That can leave one cell's modulus a fifth too high. The moduli are Voigt's averages, an upper bound. Neighbours are counted within 0.4 Å of the sum of their covalent radii but not across four-membered rings, and their means are over the atoms. The mean bond length averages each kind of bond's median. The formation energy is from the elements' crystals and molecules, whose runs had their own cutoff and k-meshes, with no correction. The electrons' responses are plain r²SCAN's. The spectrum is of independent electrons on a finer mesh, with the empty bands raised by HSE06's shift. Tauc's line is fitted where α is 100,000 to 400,000 per cm. The index is at 1550 nm, from that spectrum alone. The index leaves out the defects' absorption, below the Tauc gap or under 0.25 eV in r²SCAN. A nearly gapless cell's index can be a fifth from the others'.", "check_against_measurements": {"summary": "Against measurements on chalcogenide films and glasses, this method's mean error, and its root-mean-square error in a change, were: density 3% low and 4% (32 cases, and 1 with no value); Young's modulus 14% low and 20% (32 cases); index 7% high and 11% (18 cases); dielectric constant κ 4% high and 24% (8 cases, and 2 with no value); Tauc gap 22% low and 29% (27 cases). Over amorphous materials of all sorts, they were 1% high and 2% for 50 bond lengths, and 1% high and 13% for 53 coordination numbers. Between like materials the Tauc gap did no better than predicting no change. There were too few cases to judge dielectric constant κ. No formation energy or thermal conductivity was compared.", "properties": {"density": {"bar": "met", "least_change_taken_as_resolved": "10%"}, "Young's modulus": {"bar": "missed, with an error in a change of 20%, against a bar of 13% and 44% for predicting no change", "least_change_taken_as_resolved": "22%"}, "refractive index": {"bar": "missed, with an error in a change of 11%, against a bar of 3.5% and 22% for predicting no change", "least_change_taken_as_resolved": "13%"}, "mean bond length": {"bar": "missed, with an error in a change of 2.7% among films, against a bar of 2% and 22% for predicting no change", "least_change_taken_as_resolved": "4%"}, "mean coordination number": {"bar": "missed, with an error in a change of 13% (15% among films), against a bar of 10% and 69% for predicting no change", "least_change_taken_as_resolved": "17%"}}, "failed": {"Tauc gap, between like materials": "an error in a change of 29%, against a bar of 9% and 24% for predicting no change"}}, "atoms_in_the_cell": {"As": 26, "Ge": 21, "Se": 34, "Si": 18}, "density_g_per_cm3": 4.174, "youngs_modulus_gpa": 28.469, "mean_coordination": 3.03, "mean_bond_length_angstrom": 2.409, "formation_energy_ev_per_atom": -0.11, "bulk_modulus_gpa": 21.462, "shear_modulus_gpa": 11.13, "failures": [], "structure_from_the_learned_potential": {"cubic_cell_side_angstrom": 13.768, "positions_angstrom": {"As": [[7.485, 8.032, 6.084], [3.248, 10.967, 10.959], [4.411, 4.031, 7.669], [3.049, 8.582, 11.669], [7.202, 13.2, 7.642], [9.348, 1.068, 0.259], [13.642, 8.75, 7.298], [10.697, 9.756, 4.746], [10.367, 8.354, 8.642], [7.354, 10.341, 6.911], [6.179, 5.791, 11.213], [11.011, 11.67, 8.551], [7.58, 1.383, 1.877], [8.145, 13.157, 3.72], [9.549, 0.949, 10.698], [6.915, 7.378, 8.392], [12.819, 1.031, 9.348], [7.704, 2.509, 10.137], [9.588, 7.583, 2.21], [5.916, 8.617, 0.302], [0.583, 6.669, 10.668], [9.683, 1.362, 6.806], [4.239, 10.465, 8.76], [9.015, 6.379, 9.265], [4.411, 4.994, 12.66], [11.2, 2.774, 10.167]], "Ge": [[5.46, 8.133, 11.724], [0.645, 3.691, 8.212], [6.232, 9.424, 9.792], [0.887, 11.161, 10.059], [1.734, 4.957, 12.48], [0.211, 10.816, 13.703], [11.586, 13.599, 0.577], [11.699, 11.476, 6.214], [0.093, 1.016, 0.788], [13.406, 13.079, 11.143], [2.795, 7.176, 9.67], [13.148, 9.062, 9.773], [6.356, 13.622, 5.371], [5.29, 6.301, 0.862], [8.416, 8.784, 0.456], [0.386, 3.473, 0.543], [8.508, 10.875, 4.832], [11.006, 6.768, 0.142], [4.936, 5.945, 9.111], [5.654, 1.29, 10.876], [2.134, 7.905, 7.466]], "Se": [[8.522, 11.216, 0.602], [6.407, 5.26, 2.66], [11.464, 12.283, 12.328], [3.991, 0.57, 9.254], [4.28, 12.496, 5.76], [3.297, 4.409, 4.011], [7.984, 10.848, 10.496], [0.797, 7.683, 3.874], [12.918, 5.289, 9.417], [2.673, 6.576, 1.212], [1.27, 13.603, 12.863], [7.876, 4.765, 5.794], [11.941, 13.505, 4.941], [2.293, 2.941, 11.117], [6.801, 9.711, 3.489], [13.555, 4.471, 2.652], [1.208, 0.39, 2.814], [4.022, 7.71, 5.938], [4.015, 1.777, 0.632], [12.038, 3.586, 13.15], [8.685, 4.713, 13.455], [13.33, 8.273, 0.217], [2.258, 10.317, 1.367], [6.27, 13.247, 12.268], [9.802, 8.351, 12.383], [10.991, 6.208, 5.795], [1.283, 5.708, 6.654], [1.291, 12.376, 7.984], [1.138, 11.026, 4.525], [12.7, 3.138, 6.52], [10.014, 3.999, 2.849], [12.294, 11.595, 1.898], [4.963, 12.362, 1.719], [5.634, 2.081, 4.816]], "Si": [[0.195, 10.941, 6.604], [3.465, 5.477, 6.018], [1.221, 8.395, 1.723], [10.623, 0.237, 8.7], [6.415, 3.212, 6.626], [1.621, 5.692, 3.103], [7.029, 11.616, 2.3], [9.921, 8.138, 6.322], [13.542, 12.603, 3.597], [4.206, 2.645, 12.309], [9.625, 5.12, 7.273], [8.577, 5.511, 1.866], [9.073, 10.344, 8.566], [4.92, 12.652, 7.978], [10.816, 3.161, 7.783], [10.177, 3.244, 0.689], [5.864, 0.366, 0.583], [7.618, 1.713, 7.944]]}}, "structure_relaxed_by_dft": {"cubic_cell_side_angstrom": 13.841, "positions_angstrom": {"As": [[7.489, 8.066, 6.106], [3.31, 11.062, 11.025], [4.453, 4.036, 7.716], [3.049, 8.679, 11.694], [7.249, 13.276, 7.715], [9.375, 1.091, 0.229], [13.697, 8.813, 7.381], [10.714, 9.754, 4.779], [10.359, 8.397, 8.703], [7.367, 10.373, 6.884], [6.154, 5.848, 11.263], [11.042, 11.719, 8.531], [7.6, 1.513, 1.759], [8.227, 13.215, 3.783], [9.572, 0.936, 10.781], [6.87, 7.472, 8.419], [12.84, 1.009, 9.377], [7.731, 2.508, 10.21], [9.693, 7.59, 2.071], [5.901, 8.675, 0.318], [0.579, 6.843, 10.742], [9.722, 1.415, 6.875], [4.265, 10.531, 8.812], [8.948, 6.467, 9.325], [4.435, 5.018, 12.741], [11.243, 2.752, 10.294]], "Ge": [[5.459, 8.188, 11.807], [0.57, 3.791, 8.4], [6.248, 9.497, 9.883], [0.933, 11.222, 10.098], [1.713, 5.036, 12.592], [0.244, 10.739, 13.77], [11.657, 13.62, 0.614], [11.751, 11.498, 6.21], [0.099, 0.956, 0.765], [13.463, 13.141, 11.174], [2.775, 7.268, 9.693], [13.284, 9.16, 9.857], [6.416, 13.689, 5.427], [5.324, 6.346, 0.876], [8.391, 8.86, 0.455], [0.507, 3.413, 0.606], [8.537, 10.932, 4.826], [10.913, 6.768, 13.723], [4.903, 5.98, 9.159], [5.685, 1.297, 10.971], [2.126, 7.97, 7.483]], "Se": [[8.534, 11.286, 0.614], [6.492, 5.272, 2.646], [11.532, 12.363, 12.381], [4.003, 0.564, 9.354], [4.296, 12.628, 5.859], [3.378, 4.402, 4.1], [8.012, 10.972, 10.487], [0.908, 7.694, 3.914], [12.922, 5.493, 9.464], [2.746, 6.523, 1.233], [1.282, 13.762, 12.781], [7.959, 4.725, 5.825], [12.027, 13.522, 4.917], [2.389, 3.094, 11.117], [6.809, 9.782, 3.493], [13.717, 4.465, 2.709], [1.241, 0.245, 2.769], [4.069, 7.738, 5.993], [3.988, 1.727, 0.596], [12.194, 3.62, 13.272], [8.811, 4.725, 13.457], [13.477, 8.243, 0.284], [2.319, 10.341, 1.369], [6.337, 13.322, 12.346], [9.688, 8.459, 12.373], [11.029, 6.224, 5.894], [1.317, 5.707, 6.728], [1.277, 12.445, 7.996], [1.14, 11.027, 4.559], [12.731, 3.214, 6.658], [10.07, 4.029, 2.815], [12.392, 11.547, 1.876], [5.002, 12.469, 1.766], [5.756, 2.095, 4.827]], "Si": [[0.189, 10.981, 6.632], [3.499, 5.504, 6.089], [1.318, 8.407, 1.751], [10.622, 0.199, 8.745], [6.448, 3.216, 6.681], [1.699, 5.671, 3.17], [7.074, 11.713, 2.331], [9.92, 8.156, 6.377], [13.617, 12.58, 3.568], [4.229, 2.661, 12.377], [9.633, 5.148, 7.361], [8.641, 5.529, 1.803], [9.088, 10.402, 8.562], [4.963, 12.736, 8.07], [10.84, 3.197, 7.912], [10.295, 3.228, 0.658], [5.9, 0.379, 0.583], [7.65, 1.723, 8.009]]}}, "run_times": ["melt and quench on a learned NEP in LAMMPS, and an anneal on PET-MAD-S 1.6, 6 runs (96 to 101 atoms): 1,351 to 1,449 s each on 4 vCPUs (AMD EPYC).", "r²SCAN+rVV10 relaxation in VASP, 6 runs (96 to 101 atoms): 312 to 866 s each on 16 vCPUs (AMD EPYC, Intel Xeon).", "r²SCAN response to a field in VASP, 3 runs (96 to 99 atoms): 1,369 to 2,503 s each on 16 vCPUs (AMD EPYC, Intel Xeon).", "r²SCAN+rVV10 force constants in VASP, 3 runs (96 to 99 atoms): 321 to 410 s each on 16 vCPUs (Intel Xeon).", "r²SCAN+rVV10 elastic constants in VASP, 6 runs (96 to 101 atoms): 550 to 1,162 s each on 16 vCPUs (AMD EPYC, Intel Xeon).", "HSE06 levels in VASP, 4 runs (96 to 101 atoms): 120 to 299 s each on 16 vCPUs (AMD EPYC, Intel Xeon).", "r²SCAN optical spectrum in VASP, 4 runs (96 to 101 atoms): 361 to 747 s each on 16 vCPUs (AMD EPYC, Intel Xeon).", "r²SCAN response to a field in VASP, with no result: 118 s on 16 vCPUs (AMD EPYC)."]}